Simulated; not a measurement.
{"formula": "Li5VCl8", "space_group": "Cmmm", "property": "magnetic ground state among collinear orders", "method": {"name": "r²SCAN+U (U = 1 eV on V)", "program": "dft", "known_error": "On oxides and halides with a U in our tests, it told rightly whether a magnet has a net moment or is an antiferromagnet in 158 of 184, missed measured ordered moments by 0.3 μB on average, and gave an order to 10 of 11 that really have none. Its competing phases and elements may have used any of our builds. Put on one zero, their energies agreed within 0.13 meV per atom in nine of ten, but about one magnetic run in fifty ended in another state."}, "notes": ["The moments are spins alone, and a site's is that within a sphere whose radius is about 0.4 of its atom's shortest bond.", "In our tests on five chlorides and bromides, the gap in r²SCAN with a U was up to 1.5 eV too narrow."], "caution": "Some of these results are doubtful; see the notes after them.", "structure": {"cell": {"a": 7.199, "b": 10.332, "c": 7.21}, "sites": [["Li", "2a", 0, 0, 0], ["Li", "8m", 0.25, 0.25, 0.2363], ["V", "2d", 0, 0, 0.5], ["Cl", "4i", 0, 0.2438, 0], ["Cl", "4j", 0, 0.2357, 0.5], ["Cl", "8o", 0.2335, 0, 0.2668]], "relaxed_in": "r²SCAN+U (U = 1 eV on V)", "starting_structure": "a calculated one, made by putting other elements into a structure from the Materials Project or the Crystallography Open Database and relaxing it with the learned potential PET-OMat"}, "values": {"magnetic_order": "antiferromagnetic", "kind_of_order_is_decided_in_this_method": false, "net_moment_μB_per_formula_unit": 0.0, "site_moments_μB": {"V": [1.76, -1.76]}, "list_of_orders": [{"order": "the ground state's order (spins opposed in all of the V–V pairs at 6.30 Å and half at 7.20 Å)", "energy_meV_per_magnetic_atom": -0.4}, {"order": "spins opposed in all of the V–V pairs at 6.30 Å and none at 7.20 Å", "energy_meV_per_magnetic_atom": -0.3}, {"order": "spins opposed in half of the V–V pairs at 6.30 Å and all at 7.20 Å", "energy_meV_per_magnetic_atom": -0.3}, {"order": "spins opposed in half of the V–V pairs at 6.30 Å and half at 7.20 Å", "energy_meV_per_magnetic_atom": -0.2}, {"order": "parallel spins", "energy_meV_per_magnetic_atom": 0}]}, "ground_state": {"method": "r²SCAN+U", "program": "dft", "energy_above_hull_meV_per_atom": 0}, "notes_on_the_results": {"notes": ["By their coarse meshes of k-points, the list's energies can be several meV off.", "The lowest orders that were compared lie within 1 meV per magnetic atom of each other, so in this method the crystal would order only below about 10 K, if at all, unless other pairs of spins couple more strongly.", "The magnetic order is undecided, since the lowest states are too close to rank with confidence. One of them has a net moment of 2.0 μB per formula unit, and the values are for another. Spins are opposed in all of the V–V pairs at 6.30 Å and in half at 7.20 Å. With its spins parallel, the net moment is 2.00 μB per formula unit, which counts the spin outside the spheres too.", "This is the lowest state found from seven collinear starts. The list's distances and energies, per V, are from rougher runs with fewer k-points, on the structure relaxed from parallel spins. With the full k-points, and relaxed only where that promised a gain, this state lies 0.4 meV per V below parallel spins. Relaxing this order promised next to no gain, so its structure is the one to which the parallel start relaxed. The gap depends on the order: in r²SCAN+U and on the same k-points, another state, with a net moment of 2.0 μB per formula unit, has a gap that is 0.14 eV narrower. The list leaves out further states, from 0.0 up.", "The electrons with a U may settle in several states, and this is the lowest that a search found in this cell."]}}